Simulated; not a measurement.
{"material": "amorphous P₂Ti₂O₉ on 4H-SiC", "family": "amorphous insulators on GaN and silicon carbide", "design": {"channel": "4H-SiC", "host": "P", "guest": "Ti", "share": 0.5, "nitrogen": 0}, "what": "one periodic stack of amorphous P₂Ti₂O₉ and 4H-SiC(0001), with two interfaces", "formula": "Ti16C120H24O84P16Si120", "method": "Quenched from the melt with the learned potential PET-MAD, and partly relaxed in r²SCAN with the channel's inner planes held. The barriers use this stack's line-up, HSE06 edges for the channel, and dielectric-dependent PBE0 edges for the vibrating glass. The channel is two mirrored halves, whose backs are capped with hydrogen and face each other across a gap.", "check_against_measurements": {"summary": "Barriers for holes were compared with 18 photoemission values from three groups, mostly of simple oxides on GaN. A change of insulator within one group's values was 0.63 eV off, against 1.03 eV for predicting no change, but among the metal oxides alone it was hardly better than predicting no change. Barriers for electrons failed the same check (1.6 eV off, no better than no change), and oxynitrides, the interface's own dipole and the other properties are unchecked.", "properties": {"barrier for holes": {"bar": "missed, with an error in a change of 0.63 eV, where 0.5 was allowed and predicting no change gives 1.03", "least_change_taken_as_resolved": "0.65 eV"}}, "failed": {"barrier for electrons": "an error in a change of 1.63 eV, against a bar of 0.50 and 1.60 for predicting no change"}}, "known_limit": "Against 12 measured cases on GaN and SiC, ten of this method's conduction edges were within about 0.8 eV, as often high as low. MgO's was about 3 eV too low, and that of an oxide of Al and Ti 1.5 eV too high. So a change in the barrier for electrons between insulators was no better than predicting none.", "caveats": ["By our own rule, a cell is partly crystallised if its cations' strongest Bragg peak is over half a perfect crystal's. Glassy ones have 0.15 to 0.4 of it, and some lie between.", "The hybrid's gaps of these glasses can miss those of real films by about 2 eV either way. Silica's is 9.9 eV against a measured 8.9 (Afanas'ev and Stesmans, 2000), and MgO's barriers on GaN are 2.3 eV for holes and 0.1 for electrons, against a measured 1.2 and 2.8 (Supardan and colleagues, 2019)."], "quench_ps": 13.8, "partly_crystallised": false, "strongest_bragg_peak_of_the_cations": 0.386, "barriers_ev": {"electrons": 1.623, "holes": 1.272}, "r2scan_gap_at_one_k_point_ev": 1.808, "largest_force_left_ev_angstrom": 0.108, "structure_from_learned_potential": {"lattice_angstrom": [[9.228, 5.328, 0.0], [-9.228, 5.328, 0.0], [0.0, 0.0, 46.47]], "sites_fractional": [["Si", 0.0001, 0.5029, 0.5885], ["Si", 0.163, 0.8288, 0.5886], ["Si", 0.0002, 0.9988, 0.5899], ["Si", 0.1676, 0.3335, 0.5882], ["Si", 0.3345, 0.6654, 0.5873], ["Si", 0.3301, 0.1686, 0.5902], ["Si", 0.4978, 0.5003, 0.5886], ["Si", 0.6668, 0.8357, 0.5918], ["Si", 0.497, 0.006, 0.5914], ["Si", 0.6614, 0.3369, 0.5899], ["Si", 0.8277, 0.6674, 0.5902], ["Si", 0.8345, 0.1736, 0.5908], ["C", 0.1669, 0.6664, 0.5753], ["C", 0.3287, 0.9993, 0.5772], ["C", 0.1645, 0.1653, 0.5758], ["C", 0.3328, 0.4999, 0.5747], ["C", 0.5004, 0.8383, 0.5777], ["C", 0.4962, 0.3327, 0.5752], ["C", 0.6646, 0.6692, 0.5761], ["C", 0.8336, 0.0041, 0.5779], ["C", 0.6658, 0.1696, 0.5774], ["C", 0.8317, 0.5014, 0.5769], ["C", 0.9973, 0.8305, 0.5762], ["C", 0.0003, 0.3365, 0.5765], ["Si", 0.1666, 0.6666, 0.5348], ["Si", 0.3325, 1.0, 0.5359], ["Si", 0.1665, 0.1661, 0.5354], ["Si", 0.3335, 0.4998, 0.5347], ["Si", 0.5007, 0.8348, 0.5361], ["Si", 0.4992, 0.333, 0.5352], ["Si", 0.6665, 0.6674, 0.5357], ["Si", 0.8333, 0.0009, 0.5363], ["Si", 0.6664, 0.167, 0.5361], ["Si", 0.8326, 0.5002, 0.5357], ["Si", 0.9993, 0.8327, 0.5355], ["Si", 0.9997, 0.3336, 0.5355], ["C", 0.1667, 0.5, 0.5221], ["C", 0.3333, 0.8333, 0.5221], ["C", 0.1667, 1.0, 0.5221], ["C", 0.3333, 0.3333, 0.5221], ["C", 0.5, 0.6667, 0.5221], ["C", 0.5, 0.1667, 0.5221], ["C", 0.6667, 0.5, 0.5221], ["C", 0.8333, 0.8333, 0.5221], ["C", 0.6667, 1.0, 0.5221], ["C", 0.8333, 0.3333, 0.5221], ["C", 0.0, 0.6667, 0.5221], ["C", 0.0, 0.1667, 0.5221], ["Si", 0.1667, 0.5, 0.4813], ["Si", 0.3333, 0.8333, 0.4813], ["Si", 0.1667, 1.0, 0.4813], ["Si", 0.3333, 0.3333, 0.4813], ["Si", 0.5, 0.6667, 0.4813], ["Si", 0.5, 0.1667, 0.4813], ["Si", 0.6667, 0.5, 0.4813], ["Si", 0.8333, 0.8333, 0.4813], ["Si", 0.6667, 1.0, 0.4813], ["Si", 0.8333, 0.3333, 0.4813], ["Si", 0.0, 0.6667, 0.4813], ["Si", 0.0, 0.1667, 0.4813], ["C", 0.1667, 0.6667, 0.4678], ["C", 0.3333, 0.0, 0.4678], ["C", 0.1667, 0.1667, 0.4678], ["C", 0.3333, 0.5, 0.4678], ["C", 0.5, 0.8333, 0.4678], ["C", 0.5, 0.3333, 0.4678], ["C", 0.6667, 0.6667, 0.4678], ["C", 0.8333, 0.0, 0.4678], ["C", 0.6667, 0.1667, 0.4678], ["C", 0.8333, 0.5, 0.4678], ["C", 0.0, 0.8333, 0.4678], ["C", 0.0, 0.3333, 0.4678], ["Si", 0.1667, 0.6667, 0.4272], ["Si", 0.3333, 0.0, 0.4272], ["Si", 0.1667, 0.1667, 0.4272], ["Si", 0.3333, 0.5, 0.4272], ["Si", 0.5, 0.8333, 0.4272], ["Si", 0.5, 0.3333, 0.4272], ["Si", 0.6667, 0.6667, 0.4272], ["Si", 0.8333, 0.0, 0.4272], ["Si", 0.6667, 0.1667, 0.4272], ["Si", 0.8333, 0.5, 0.4272], ["Si", 0.0, 0.8333, 0.4272], ["Si", 0.0, 0.3333, 0.4272], ["C", 1.0, 0.5, 0.4137], ["C", 0.1667, 0.8333, 0.4137], ["C", 0.0, 0.0, 0.4137], ["C", 0.1667, 0.3333, 0.4137], ["C", 0.3333, 0.6667, 0.4137], ["C", 0.3333, 0.1667, 0.4137], ["C", 0.5, 0.5, 0.4137], ["C", 0.6667, 0.8333, 0.4137], ["C", 0.5, 1.0, 0.4137], ["C", 0.6667, 0.3333, 0.4137], ["C", 0.8333, 0.6667, 0.4137], ["C", 0.8333, 0.1667, 0.4137], ["Si", 1.0, 0.5, 0.373], ["Si", 0.1667, 0.8333, 0.373], ["Si", 0.0, 0.0, 0.373], ["Si", 0.1667, 0.3333, 0.373], ["Si", 0.3333, 0.6667, 0.373], ["Si", 0.3333, 0.1667, 0.373], ["Si", 0.5, 0.5, 0.373], ["Si", 0.6667, 0.8333, 0.373], ["Si", 0.5, 1.0, 0.373], ["Si", 0.6667, 0.3333, 0.373], ["Si", 0.8333, 0.6667, 0.373], ["Si", 0.8333, 0.1667, 0.373], ["C", 0.1667, 0.6667, 0.3594], ["C", 0.3333, 0.0, 0.3594], ["C", 0.1667, 0.1667, 0.3594], ["C", 0.3333, 0.5, 0.3594], ["C", 0.5, 0.8333, 0.3594], ["C", 0.5, 0.3333, 0.3594], ["C", 0.6667, 0.6667, 0.3594], ["C", 0.8333, 0.0, 0.3594], ["C", 0.6667, 0.1667, 0.3594], ["C", 0.8333, 0.5, 0.3594], ["C", 0.0, 0.8333, 0.3594], ["C", 0.0, 0.3333, 0.3594], ["H", 0.1667, 0.6667, 0.3364], ["H", 0.3333, 0.0, 0.3364], ["H", 0.1667, 0.1667, 0.3364], ["H", 0.3333, 0.5, 0.3364], ["H", 0.5, 0.8333, 0.3364], ["H", 0.5, 0.3333, 0.3364], ["H", 0.6667, 0.6667, 0.3364], ["H", 0.8333, 0.0, 0.3364], ["H", 0.6667, 0.1667, 0.3364], ["H", 0.8333, 0.5, 0.3364], ["H", 0.0, 0.8333, 0.3364], ["H", 0.0, 0.3333, 0.3364], ["Si", 0.0007, 0.4984, 0.0013], ["Si", 0.1647, 0.8338, 0.0022], ["Si", 0.0009, 0.9989, 0.0019], ["Si", 0.1639, 0.3364, 0.0004], ["Si", 0.3357, 0.6753, 0.9983], ["Si", 0.3333, 0.1665, 0.9994], ["Si", 0.4994, 0.4995, 0.9992], ["Si", 0.6689, 0.8343, 0.9993], ["Si", 0.5024, 0.0016, 0.9994], ["Si", 0.6664, 0.3412, 0.9978], ["Si", 0.8372, 0.6702, 0.002], ["Si", 0.8367, 0.1727, 0.0008], ["C", 0.1666, 0.6676, 0.0133], ["C", 0.3336, 0.0004, 0.0132], ["C", 0.1672, 0.1692, 0.0127], ["C", 0.3333, 0.5042, 0.0117], ["C", 0.5036, 0.8356, 0.0132], ["C", 0.4986, 0.3331, 0.0131], ["C", 0.6677, 0.6672, 0.013], ["C", 0.8343, 0.0025, 0.0128], ["C", 0.6681, 0.1725, 0.0119], ["C", 0.8347, 0.5019, 0.0132], ["C", 0.0007, 0.8349, 0.0159], ["C", 0.0007, 0.3348, 0.0155], ["Si", 0.1669, 0.6667, 0.0543], ["Si", 0.3337, 0.0004, 0.0542], ["Si", 0.1671, 0.1675, 0.0541], ["Si", 0.3334, 0.5011, 0.0535], ["Si", 0.5007, 0.8335, 0.0539], ["Si", 0.4997, 0.3329, 0.0538], ["Si", 0.6664, 0.6667, 0.0541], ["Si", 0.8331, 0.0003, 0.0542], ["Si", 0.6668, 0.1681, 0.0535], ["Si", 0.8332, 0.4998, 0.0542], ["Si", 0.0, 0.8334, 0.0555], ["Si", 0.0001, 0.3335, 0.0552], ["C", 0.1667, 0.5, 0.0676], ["C", 0.3333, 0.8333, 0.0676], ["C", 0.1667, 1.0, 0.0676], ["C", 0.3333, 0.3333, 0.0676], ["C", 0.5, 0.6667, 0.0676], ["C", 0.5, 0.1667, 0.0676], ["C", 0.6667, 0.5, 0.0676], ["C", 0.8333, 0.8333, 0.0676], ["C", 0.6667, 1.0, 0.0676], ["C", 0.8333, 0.3333, 0.0676], ["C", 0.0, 0.6667, 0.0676], ["C", 0.0, 0.1667, 0.0676], ["Si", 0.1667, 0.5, 0.1084], ["Si", 0.3333, 0.8333, 0.1084], ["Si", 0.1667, 1.0, 0.1084], ["Si", 0.3333, 0.3333, 0.1084], ["Si", 0.5, 0.6667, 0.1084], ["Si", 0.5, 0.1667, 0.1084], ["Si", 0.6667, 0.5, 0.1084], ["Si", 0.8333, 0.8333, 0.1084], ["Si", 0.6667, 1.0, 0.1084], ["Si", 0.8333, 0.3333, 0.1084], ["Si", 0.0, 0.6667, 0.1084], ["Si", 0.0, 0.1667, 0.1084], ["C", 0.1667, 0.6667, 0.1219], ["C", 0.3333, 0.0, 0.1219], ["C", 0.1667, 0.1667, 0.1219], ["C", 0.3333, 0.5, 0.1219], ["C", 0.5, 0.8333, 0.1219], ["C", 0.5, 0.3333, 0.1219], ["C", 0.6667, 0.6667, 0.1219], ["C", 0.8333, 0.0, 0.1219], ["C", 0.6667, 0.1667, 0.1219], ["C", 0.8333, 0.5, 0.1219], ["C", 0.0, 0.8333, 0.1219], ["C", 0.0, 0.3333, 0.1219], ["Si", 0.1667, 0.6667, 0.1626], ["Si", 0.3333, 0.0, 0.1626], ["Si", 0.1667, 0.1667, 0.1626], ["Si", 0.3333, 0.5, 0.1626], ["Si", 0.5, 0.8333, 0.1626], ["Si", 0.5, 0.3333, 0.1626], ["Si", 0.6667, 0.6667, 0.1626], ["Si", 0.8333, 0.0, 0.1626], ["Si", 0.6667, 0.1667, 0.1626], ["Si", 0.8333, 0.5, 0.1626], ["Si", 0.0, 0.8333, 0.1626], ["Si", 0.0, 0.3333, 0.1626], ["C", 1.0, 0.5, 0.176], ["C", 0.1667, 0.8333, 0.176], ["C", 0.0, 0.0, 0.176], ["C", 0.1667, 0.3333, 0.176], ["C", 0.3333, 0.6667, 0.176], ["C", 0.3333, 0.1667, 0.176], ["C", 0.5, 0.5, 0.176], ["C", 0.6667, 0.8333, 0.176], ["C", 0.5, 1.0, 0.176], ["C", 0.6667, 0.3333, 0.176], ["C", 0.8333, 0.6667, 0.176], ["C", 0.8333, 0.1667, 0.176], ["Si", 1.0, 0.5, 0.2167], ["Si", 0.1667, 0.8333, 0.2167], ["Si", 0.0, 0.0, 0.2167], ["Si", 0.1667, 0.3333, 0.2167], ["Si", 0.3333, 0.6667, 0.2167], ["Si", 0.3333, 0.1667, 0.2167], ["Si", 0.5, 0.5, 0.2167], ["Si", 0.6667, 0.8333, 0.2167], ["Si", 0.5, 1.0, 0.2167], ["Si", 0.6667, 0.3333, 0.2167], ["Si", 0.8333, 0.6667, 0.2167], ["Si", 0.8333, 0.1667, 0.2167], ["C", 0.1667, 0.6667, 0.2303], ["C", 0.3333, 0.0, 0.2303], ["C", 0.1667, 0.1667, 0.2303], ["C", 0.3333, 0.5, 0.2303], ["C", 0.5, 0.8333, 0.2303], ["C", 0.5, 0.3333, 0.2303], ["C", 0.6667, 0.6667, 0.2303], ["C", 0.8333, 0.0, 0.2303], ["C", 0.6667, 0.1667, 0.2303], ["C", 0.8333, 0.5, 0.2303], ["C", 0.0, 0.8333, 0.2303], ["C", 0.0, 0.3333, 0.2303], ["H", 0.1667, 0.6667, 0.2533], ["H", 0.3333, 0.0, 0.2533], ["H", 0.1667, 0.1667, 0.2533], ["H", 0.3333, 0.5, 0.2533], ["H", 0.5, 0.8333, 0.2533], ["H", 0.5, 0.3333, 0.2533], ["H", 0.6667, 0.6667, 0.2533], ["H", 0.8333, 0.0, 0.2533], ["H", 0.6667, 0.1667, 0.2533], ["H", 0.8333, 0.5, 0.2533], ["H", 0.0, 0.8333, 0.2533], ["H", 0.0, 0.3333, 0.2533], ["O", 0.1385, 0.9494, 0.6749], ["O", 0.6458, 0.3494, 0.6247], ["O", 0.335, 0.2306, 0.8381], ["P", 0.7535, 0.617, 0.8256], ["O", 0.2004, 0.9643, 0.8231], ["O", 0.8658, 0.694, 0.966], ["O", 0.6872, 0.2224, 0.6643], ["O", 0.4546, 0.2945, 0.9211], ["P", 0.3298, 0.144, 0.9302], ["O", 0.0015, 0.3116, 0.7518], ["Ti", 0.6088, 0.4635, 0.9352], ["O", 0.6699, 0.3744, 0.9632], ["P", 0.6755, 0.8159, 0.9301], ["O", 0.0022, 0.968, 0.9666], ["P", 0.08, 0.6568, 0.6451], ["O", 0.9999, 0.4727, 0.9659], ["P", 0.0851, 0.6177, 0.7479], ["O", 0.0329, 0.9341, 0.8683], ["O", 0.3216, 0.1577, 0.9643], ["Ti", 0.9726, 0.8485, 0.6534], ["O", 0.6697, 0.8378, 0.6264], ["O", 0.9623, 0.5278, 0.7724], ["O", 0.709, 0.7158, 0.8373], ["O", 0.9797, 0.6696, 0.6653], ["O", 0.7264, 0.479, 0.9032], ["O", 0.3337, 0.7041, 0.9639], ["Ti", 0.5028, 0.1809, 0.651], ["O", 0.4604, 0.1102, 0.7438], ["O", 0.8149, 0.9337, 0.9167], ["O", 0.9956, 0.0237, 0.7351], ["O", 0.2745, 0.7449, 0.9064], ["O", 0.9393, 0.0821, 0.785], ["Ti", 0.0939, 0.0526, 0.6988], ["P", 0.4215, 0.1689, 0.7187], ["P", 0.3377, 0.6463, 0.6554], ["O", 0.9252, 0.6907, 0.8191], ["O", 0.9921, 0.1576, 0.8785], ["O", 0.2675, 0.1406, 0.7205], ["P", 0.6696, 0.9499, 0.7326], ["O", 0.8176, 0.6671, 0.6256], ["O", 0.4373, 0.0653, 0.8498], ["O", 0.3214, 0.5079, 0.667], ["O", 0.856, 0.3872, 0.8735], ["O", 0.5054, 0.4949, 0.9647], ["Ti", 0.6419, 0.5127, 0.6517], ["Ti", 0.9155, 0.2463, 0.7871], ["O", 0.7291, 0.4857, 0.6865], ["P", 0.2774, 0.6974, 0.8742], ["O", 0.0415, 0.7366, 0.7445], ["Ti", 0.3929, 0.8527, 0.9361], ["O", 0.2067, 0.7698, 0.8561], ["O", 0.433, 0.1325, 0.7988], ["P", 0.8119, 0.1953, 0.6587], ["P", 0.9096, 0.9643, 0.7628], ["O", 0.148, 0.7963, 0.6251], ["O", 0.1346, 0.3349, 0.965], ["P", 0.8167, 0.5056, 0.8757], ["O", 0.1965, 0.6528, 0.6645], ["P", 0.9981, 0.3366, 0.951], ["O", 0.8857, 0.8977, 0.6793], ["O", 0.4977, 0.9943, 0.9651], ["O", 0.3344, 0.1779, 0.6256], ["O", 0.7451, 0.5619, 0.7388], ["Ti", 0.8762, 0.6452, 0.7713], ["Ti", 0.2959, 0.3261, 0.6508], ["O", 0.6453, 0.6645, 0.9234], ["O", 0.1775, 0.3301, 0.6228], ["O", 0.7199, 0.4859, 0.8478], ["O", 0.3551, 0.0203, 0.9233], ["O", 0.2337, 0.66, 0.7555], ["O", 0.703, 0.5479, 0.7956], ["O", 0.4628, 0.7841, 0.6656], ["O", 0.9926, 0.3361, 0.92], ["O", 0.6297, 0.8458, 0.7077], ["P", 0.0023, 0.8322, 0.953], ["O", 0.5518, 0.8446, 0.922], ["O", 0.938, 0.299, 0.6779], ["O", 0.0032, 0.8381, 0.9216], ["O", 0.1575, 0.2113, 0.6759], ["O", 0.1381, 0.8299, 0.9662], ["O", 0.778, 0.104, 0.7236], ["O", 0.0274, 0.5192, 0.7199], ["O", 0.7638, 0.0409, 0.6657], ["O", 0.4735, 0.3413, 0.6648], ["O", 0.6864, 0.8379, 0.9643], ["O", 0.9433, 0.6566, 0.8749], ["O", 0.7268, 0.0965, 0.8563], ["O", 0.7462, 0.3335, 0.7256], ["Ti", 0.0692, 0.814, 0.8465], ["Ti", 0.9124, 0.319, 0.7197], ["O", 0.7279, 0.1903, 0.7826], ["O", 0.8638, 0.1989, 0.9656], ["O", 0.9669, 0.3002, 0.8241], ["O", 0.4416, 0.7931, 0.8653], ["O", 0.6348, 0.6536, 0.6692], ["Ti", 0.5376, 0.9692, 0.846], ["P", 0.3493, 0.109, 0.8278], ["P", 0.6927, 0.438, 0.7176], ["O", 0.0056, 0.9807, 0.6244], ["O", 0.5416, 0.9326, 0.7493], ["O", 0.8533, 0.2139, 0.6259], ["O", 0.4904, 0.0349, 0.6261], ["O", 0.3247, 0.6477, 0.6224], ["O", 0.4417, 0.1125, 0.6893], ["Ti", 0.9058, 0.2493, 0.861], ["O", 0.5212, 0.3429, 0.7204], ["O", 0.5215, 0.9426, 0.8081], ["O", 0.4915, 0.496, 0.6235], ["O", 0.0138, 0.5228, 0.6251], ["Ti", 0.5355, 0.0615, 0.7785], ["Ti", 0.0073, 0.0215, 0.8976], ["Ti", 0.6681, 0.8393, 0.6678], ["O", 0.9218, 0.8428, 0.7762], ["O", 0.2087, 0.5404, 0.8706], ["O", 0.7448, 0.8931, 0.7548], ["O", 0.1901, 0.1276, 0.9179]]}, "structure_after_r2scan": {"lattice_angstrom": [[9.228, 5.328, 0.0], [-9.228, 5.328, 0.0], [0.0, 0.0, 46.47]], "sites_fractional": [["Si", 0.001, 0.5018, 0.5886], ["Si", 0.164, 0.8278, 0.5886], ["Si", 0.0012, 0.9979, 0.59], ["Si", 0.1685, 0.3323, 0.5886], ["Si", 0.3354, 0.6644, 0.5876], ["Si", 0.3313, 0.1676, 0.5903], ["Si", 0.4988, 0.4989, 0.5889], ["Si", 0.6673, 0.8342, 0.5917], ["Si", 0.4981, 0.0048, 0.5914], ["Si", 0.6626, 0.3355, 0.5897], ["Si", 0.8286, 0.6661, 0.5901], ["Si", 0.8353, 0.1719, 0.5909], ["C", 0.168, 0.6654, 0.5754], ["C", 0.3296, 0.9983, 0.5772], ["C", 0.1654, 0.1645, 0.5759], ["C", 0.3336, 0.4993, 0.5749], ["C", 0.5006, 0.8369, 0.5777], ["C", 0.4972, 0.3318, 0.5753], ["C", 0.6652, 0.6678, 0.5762], ["C", 0.8343, 0.0029, 0.5779], ["C", 0.667, 0.1686, 0.5773], ["C", 0.8329, 0.5005, 0.5768], ["C", 0.9985, 0.8298, 0.5762], ["C", 0.0011, 0.3353, 0.5766], ["Si", 0.1668, 0.6663, 0.535], ["Si", 0.3325, 0.9998, 0.536], ["Si", 0.1667, 0.166, 0.5356], ["Si", 0.3337, 0.4996, 0.535], ["Si", 0.5007, 0.8345, 0.5362], ["Si", 0.4992, 0.3328, 0.5354], ["Si", 0.6664, 0.667, 0.5358], ["Si", 0.8334, 0.0006, 0.5364], ["Si", 0.6666, 0.1667, 0.5362], ["Si", 0.8328, 0.4999, 0.5358], ["Si", 0.9995, 0.8325, 0.5356], ["Si", 1.0, 0.3335, 0.5356], ["C", 0.1667, 0.5, 0.5221], ["C", 0.3333, 0.8333, 0.5221], ["C", 0.1667, 1.0, 0.5221], ["C", 0.3333, 0.3333, 0.5221], ["C", 0.5, 0.6667, 0.5221], ["C", 0.5, 0.1667, 0.5221], ["C", 0.6667, 0.5, 0.5221], ["C", 0.8333, 0.8333, 0.5221], ["C", 0.6667, 1.0, 0.5221], ["C", 0.8333, 0.3333, 0.5221], ["C", 0.0, 0.6667, 0.5221], ["C", 0.0, 0.1667, 0.5221], ["Si", 0.1667, 0.5, 0.4813], ["Si", 0.3333, 0.8333, 0.4813], ["Si", 0.1667, 1.0, 0.4813], ["Si", 0.3333, 0.3333, 0.4813], ["Si", 0.5, 0.6667, 0.4813], ["Si", 0.5, 0.1667, 0.4813], ["Si", 0.6667, 0.5, 0.4813], ["Si", 0.8333, 0.8333, 0.4813], ["Si", 0.6667, 1.0, 0.4813], ["Si", 0.8333, 0.3333, 0.4813], ["Si", 0.0, 0.6667, 0.4813], ["Si", 0.0, 0.1667, 0.4813], ["C", 0.1667, 0.6667, 0.4678], ["C", 0.3333, 0.0, 0.4678], ["C", 0.1667, 0.1667, 0.4678], ["C", 0.3333, 0.5, 0.4678], ["C", 0.5, 0.8333, 0.4678], ["C", 0.5, 0.3333, 0.4678], ["C", 0.6667, 0.6667, 0.4678], ["C", 0.8333, 0.0, 0.4678], ["C", 0.6667, 0.1667, 0.4678], ["C", 0.8333, 0.5, 0.4678], ["C", 0.0, 0.8333, 0.4678], ["C", 0.0, 0.3333, 0.4678], ["Si", 0.1667, 0.6667, 0.4272], ["Si", 0.3333, 0.0, 0.4272], ["Si", 0.1667, 0.1667, 0.4272], ["Si", 0.3333, 0.5, 0.4272], ["Si", 0.5, 0.8333, 0.4272], ["Si", 0.5, 0.3333, 0.4272], ["Si", 0.6667, 0.6667, 0.4272], ["Si", 0.8333, 0.0, 0.4272], ["Si", 0.6667, 0.1667, 0.4272], ["Si", 0.8333, 0.5, 0.4272], ["Si", 0.0, 0.8333, 0.4272], ["Si", 0.0, 0.3333, 0.4272], ["C", 1.0, 0.5, 0.4137], ["C", 0.1667, 0.8333, 0.4137], ["C", 0.0, 0.0, 0.4137], ["C", 0.1667, 0.3333, 0.4137], ["C", 0.3333, 0.6667, 0.4137], ["C", 0.3333, 0.1667, 0.4137], ["C", 0.5, 0.5, 0.4137], ["C", 0.6667, 0.8333, 0.4137], ["C", 0.5, 1.0, 0.4137], ["C", 0.6667, 0.3333, 0.4137], ["C", 0.8333, 0.6667, 0.4137], ["C", 0.8333, 0.1667, 0.4137], ["Si", 1.0, 0.5, 0.373], ["Si", 0.1667, 0.8333, 0.373], ["Si", 0.0, 0.0, 0.373], ["Si", 0.1667, 0.3333, 0.373], ["Si", 0.3333, 0.6667, 0.373], ["Si", 0.3333, 0.1667, 0.373], ["Si", 0.5, 0.5, 0.373], ["Si", 0.6667, 0.8333, 0.373], ["Si", 0.5, 1.0, 0.373], ["Si", 0.6667, 0.3333, 0.373], ["Si", 0.8333, 0.6667, 0.373], ["Si", 0.8333, 0.1667, 0.373], ["C", 0.1667, 0.6667, 0.3594], ["C", 0.3333, 0.0, 0.3594], ["C", 0.1667, 0.1667, 0.3594], ["C", 0.3333, 0.5, 0.3594], ["C", 0.5, 0.8333, 0.3594], ["C", 0.5, 0.3333, 0.3594], ["C", 0.6667, 0.6667, 0.3594], ["C", 0.8333, 0.0, 0.3594], ["C", 0.6667, 0.1667, 0.3594], ["C", 0.8333, 0.5, 0.3594], ["C", 0.0, 0.8333, 0.3594], ["C", 0.0, 0.3333, 0.3594], ["H", 0.1667, 0.6667, 0.3364], ["H", 0.3333, 0.0, 0.3364], ["H", 0.1667, 0.1667, 0.3364], ["H", 0.3333, 0.5, 0.3364], ["H", 0.5, 0.8333, 0.3364], ["H", 0.5, 0.3333, 0.3364], ["H", 0.6667, 0.6667, 0.3364], ["H", 0.8333, 0.0, 0.3364], ["H", 0.6667, 0.1667, 0.3364], ["H", 0.8333, 0.5, 0.3364], ["H", 0.0, 0.8333, 0.3364], ["H", 0.0, 0.3333, 0.3364], ["Si", 0.0003, 0.4959, 0.0011], ["Si", 0.1648, 0.8316, 0.0023], ["Si", 0.0006, 0.9964, 0.0015], ["Si", 0.1637, 0.334, 0.0002], ["Si", 0.3353, 0.673, 0.9982], ["Si", 0.3334, 0.164, 0.9993], ["Si", 0.4987, 0.4968, 0.9989], ["Si", 0.6685, 0.8317, 0.9991], ["Si", 0.5024, 0.9991, 0.9991], ["Si", 0.6662, 0.3388, 0.998], ["Si", 0.8365, 0.6674, 0.0021], ["Si", 0.836, 0.17, 0.0007], ["C", 0.1662, 0.6653, 0.0133], ["C", 0.3338, 0.9986, 0.0132], ["C", 0.1672, 0.167, 0.0124], ["C", 0.333, 0.502, 0.0116], ["C", 0.5036, 0.8334, 0.0132], ["C", 0.498, 0.3308, 0.0131], ["C", 0.667, 0.665, 0.013], ["C", 0.8341, 0.0002, 0.0127], ["C", 0.6677, 0.17, 0.0119], ["C", 0.8348, 0.4998, 0.0133], ["C", 0.0004, 0.8329, 0.0159], ["C", 0.0004, 0.3326, 0.0155], ["Si", 0.1667, 0.6661, 0.0541], ["Si", 0.3338, 1.0, 0.054], ["Si", 0.1669, 0.167, 0.0539], ["Si", 0.3333, 0.5007, 0.0533], ["Si", 0.5007, 0.833, 0.0537], ["Si", 0.4996, 0.3325, 0.0537], ["Si", 0.6662, 0.6661, 0.0539], ["Si", 0.8331, 0.9999, 0.054], ["Si", 0.6666, 0.1676, 0.0534], ["Si", 0.8333, 0.4994, 0.0541], ["Si", 1.0, 0.8331, 0.0554], ["Si", 0.0, 0.3332, 0.055], ["C", 0.1667, 0.5, 0.0676], ["C", 0.3333, 0.8333, 0.0676], ["C", 0.1667, 1.0, 0.0676], ["C", 0.3333, 0.3333, 0.0676], ["C", 0.5, 0.6667, 0.0676], ["C", 0.5, 0.1667, 0.0676], ["C", 0.6667, 0.5, 0.0676], ["C", 0.8333, 0.8333, 0.0676], ["C", 0.6667, 1.0, 0.0676], ["C", 0.8333, 0.3333, 0.0676], ["C", 0.0, 0.6667, 0.0676], ["C", 0.0, 0.1667, 0.0676], ["Si", 0.1667, 0.5, 0.1084], ["Si", 0.3333, 0.8333, 0.1084], ["Si", 0.1667, 1.0, 0.1084], ["Si", 0.3333, 0.3333, 0.1084], ["Si", 0.5, 0.6667, 0.1084], ["Si", 0.5, 0.1667, 0.1084], ["Si", 0.6667, 0.5, 0.1084], ["Si", 0.8333, 0.8333, 0.1084], ["Si", 0.6667, 1.0, 0.1084], ["Si", 0.8333, 0.3333, 0.1084], ["Si", 0.0, 0.6667, 0.1084], ["Si", 0.0, 0.1667, 0.1084], ["C", 0.1667, 0.6667, 0.1219], ["C", 0.3333, 0.0, 0.1219], ["C", 0.1667, 0.1667, 0.1219], ["C", 0.3333, 0.5, 0.1219], ["C", 0.5, 0.8333, 0.1219], ["C", 0.5, 0.3333, 0.1219], ["C", 0.6667, 0.6667, 0.1219], ["C", 0.8333, 0.0, 0.1219], ["C", 0.6667, 0.1667, 0.1219], ["C", 0.8333, 0.5, 0.1219], ["C", 0.0, 0.8333, 0.1219], ["C", 0.0, 0.3333, 0.1219], ["Si", 0.1667, 0.6667, 0.1626], ["Si", 0.3333, 0.0, 0.1626], ["Si", 0.1667, 0.1667, 0.1626], ["Si", 0.3333, 0.5, 0.1626], ["Si", 0.5, 0.8333, 0.1626], ["Si", 0.5, 0.3333, 0.1626], ["Si", 0.6667, 0.6667, 0.1626], ["Si", 0.8333, 0.0, 0.1626], ["Si", 0.6667, 0.1667, 0.1626], ["Si", 0.8333, 0.5, 0.1626], ["Si", 0.0, 0.8333, 0.1626], ["Si", 0.0, 0.3333, 0.1626], ["C", 1.0, 0.5, 0.176], ["C", 0.1667, 0.8333, 0.176], ["C", 0.0, 0.0, 0.176], ["C", 0.1667, 0.3333, 0.176], ["C", 0.3333, 0.6667, 0.176], ["C", 0.3333, 0.1667, 0.176], ["C", 0.5, 0.5, 0.176], ["C", 0.6667, 0.8333, 0.176], ["C", 0.5, 1.0, 0.176], ["C", 0.6667, 0.3333, 0.176], ["C", 0.8333, 0.6667, 0.176], ["C", 0.8333, 0.1667, 0.176], ["Si", 1.0, 0.5, 0.2167], ["Si", 0.1667, 0.8333, 0.2167], ["Si", 0.0, 0.0, 0.2167], ["Si", 0.1667, 0.3333, 0.2167], ["Si", 0.3333, 0.6667, 0.2167], ["Si", 0.3333, 0.1667, 0.2167], ["Si", 0.5, 0.5, 0.2167], ["Si", 0.6667, 0.8333, 0.2167], ["Si", 0.5, 1.0, 0.2167], ["Si", 0.6667, 0.3333, 0.2167], ["Si", 0.8333, 0.6667, 0.2167], ["Si", 0.8333, 0.1667, 0.2167], ["C", 0.1667, 0.6667, 0.2303], ["C", 0.3333, 0.0, 0.2303], ["C", 0.1667, 0.1667, 0.2303], ["C", 0.3333, 0.5, 0.2303], ["C", 0.5, 0.8333, 0.2303], ["C", 0.5, 0.3333, 0.2303], ["C", 0.6667, 0.6667, 0.2303], ["C", 0.8333, 0.0, 0.2303], ["C", 0.6667, 0.1667, 0.2303], ["C", 0.8333, 0.5, 0.2303], ["C", 0.0, 0.8333, 0.2303], ["C", 0.0, 0.3333, 0.2303], ["H", 0.1667, 0.6667, 0.2533], ["H", 0.3333, 0.0, 0.2533], ["H", 0.1667, 0.1667, 0.2533], ["H", 0.3333, 0.5, 0.2533], ["H", 0.5, 0.8333, 0.2533], ["H", 0.5, 0.3333, 0.2533], ["H", 0.6667, 0.6667, 0.2533], ["H", 0.8333, 0.0, 0.2533], ["H", 0.6667, 0.1667, 0.2533], ["H", 0.8333, 0.5, 0.2533], ["H", 0.0, 0.8333, 0.2533], ["H", 0.0, 0.3333, 0.2533], ["O", 0.1435, 0.9473, 0.6746], ["O", 0.648, 0.3473, 0.6245], ["O", 0.3563, 0.2007, 0.8436], ["P", 0.7575, 0.6047, 0.8272], ["O", 0.2109, 0.9401, 0.8251], ["O", 0.8656, 0.6893, 0.9661], ["O", 0.6936, 0.2268, 0.664], ["O", 0.4547, 0.2866, 0.9209], ["P", 0.3308, 0.1364, 0.9303], ["O", 0.0052, 0.2902, 0.7516], ["Ti", 0.6075, 0.4561, 0.9355], ["O", 0.6697, 0.3714, 0.9635], ["P", 0.6783, 0.8103, 0.9301], ["O", 0.0019, 0.963, 0.9663], ["P", 0.0821, 0.6552, 0.6452], ["O", 0.9991, 0.4688, 0.9657], ["P", 0.0886, 0.5902, 0.7529], ["O", 0.0382, 0.9137, 0.8687], ["O", 0.3229, 0.1512, 0.9642], ["Ti", 0.9762, 0.8483, 0.6531], ["O", 0.671, 0.8345, 0.6262], ["O", 0.9514, 0.4948, 0.7743], ["O", 0.7161, 0.7068, 0.8384], ["O", 0.9814, 0.6677, 0.6654], ["O", 0.7295, 0.4665, 0.9045], ["O", 0.3338, 0.7005, 0.9637], ["Ti", 0.5062, 0.1776, 0.6511], ["O", 0.4691, 0.1062, 0.7448], ["O", 0.8191, 0.9259, 0.9168], ["O", 0.9954, 0.0051, 0.735], ["O", 0.2853, 0.7385, 0.9055], ["O", 0.9503, 0.0669, 0.7856], ["Ti", 0.1014, 0.0495, 0.699], ["P", 0.4287, 0.162, 0.7194], ["P", 0.3401, 0.6446, 0.6558], ["O", 0.9294, 0.676, 0.8205], ["O", 0.9982, 0.1444, 0.8784], ["O", 0.2732, 0.1314, 0.7211], ["P", 0.6726, 0.9389, 0.7322], ["O", 0.8203, 0.6643, 0.6254], ["O", 0.4472, 0.0236, 0.8506], ["O", 0.3247, 0.506, 0.667], ["O", 0.8423, 0.3575, 0.8737], ["O", 0.5024, 0.4888, 0.9644], ["Ti", 0.6475, 0.5087, 0.6515], ["Ti", 0.9226, 0.2295, 0.7875], ["O", 0.7323, 0.4827, 0.687], ["P", 0.2822, 0.6701, 0.8749], ["O", 0.0587, 0.7191, 0.7511], ["Ti", 0.3959, 0.8475, 0.9359], ["O", 0.2084, 0.7316, 0.8547], ["O", 0.4425, 0.1087, 0.801], ["P", 0.8135, 0.1921, 0.6588], ["P", 0.9112, 0.9488, 0.7629], ["O", 0.1503, 0.7948, 0.6253], ["O", 0.1338, 0.3312, 0.9649], ["P", 0.8168, 0.485, 0.877], ["O", 0.1983, 0.6507, 0.6648], ["P", 0.9973, 0.3323, 0.951], ["O", 0.891, 0.9002, 0.6786], ["O", 0.5004, 0.9905, 0.9648], ["O", 0.3368, 0.1764, 0.6258], ["O", 0.7543, 0.5524, 0.7396], ["Ti", 0.8777, 0.6254, 0.7731], ["Ti", 0.3011, 0.3243, 0.6508], ["O", 0.6467, 0.6583, 0.9234], ["O", 0.1797, 0.3276, 0.6231], ["O", 0.7218, 0.4747, 0.8495], ["O", 0.3552, 0.0122, 0.9232], ["O", 0.2297, 0.6175, 0.7628], ["O", 0.7053, 0.5327, 0.7975], ["O", 0.465, 0.7816, 0.6665], ["O", 0.9915, 0.3298, 0.92], ["O", 0.6395, 0.8327, 0.7079], ["P", 0.002, 0.8265, 0.9532], ["O", 0.5571, 0.8422, 0.9216], ["O", 0.9416, 0.2918, 0.678], ["O", 0.0035, 0.8276, 0.9218], ["O", 0.1656, 0.2089, 0.6766], ["O", 0.1377, 0.8253, 0.9663], ["O", 0.7785, 0.0928, 0.723], ["O", 0.0373, 0.5081, 0.7228], ["O", 0.7561, 0.036, 0.6658], ["O", 0.4777, 0.3379, 0.6652], ["O", 0.687, 0.8325, 0.9641], ["O", 0.9508, 0.6315, 0.8762], ["O", 0.7348, 0.0668, 0.8545], ["O", 0.7514, 0.3242, 0.7247], ["Ti", 0.0761, 0.7896, 0.8481], ["Ti", 0.9186, 0.3086, 0.7202], ["O", 0.734, 0.1654, 0.7824], ["O", 0.8628, 0.1952, 0.9655], ["O", 0.9726, 0.2868, 0.8245], ["O", 0.4448, 0.7563, 0.8647], ["O", 0.641, 0.6514, 0.6685], ["Ti", 0.5477, 0.9303, 0.8447], ["P", 0.362, 0.079, 0.8307], ["P", 0.6986, 0.4302, 0.7178], ["O", 0.0079, 0.9812, 0.6245], ["O", 0.5381, 0.9163, 0.7473], ["O", 0.8546, 0.209, 0.626], ["O", 0.4932, 0.0328, 0.6261], ["O", 0.3283, 0.6484, 0.6228], ["O", 0.4492, 0.1078, 0.6898], ["Ti", 0.9053, 0.2283, 0.8608], ["O", 0.5272, 0.3361, 0.7209], ["O", 0.5281, 0.9136, 0.8066], ["O", 0.4935, 0.492, 0.6238], ["O", 0.0161, 0.5216, 0.6252], ["Ti", 0.5397, 0.0398, 0.7787], ["Ti", 0.0111, 0.0056, 0.897], ["Ti", 0.6706, 0.8353, 0.6676], ["O", 0.9157, 0.8217, 0.7755], ["O", 0.2122, 0.5121, 0.8749], ["O", 0.7465, 0.8889, 0.7561], ["O", 0.1896, 0.117, 0.9181]]}, "definitions": "The barrier for holes is the channel's valence edge less the insulator's, and that for electrons is the insulator's conduction edge less the channel's. By our own rule, the glass's valence edge passes over one filled level for every 20 anions, which in oxides usually puts it 0.2 to 0.7 eV under the highest, and with nitrogen can put it further. Its conduction edge passes over up to as many empty levels that are spread over fewer than ten atoms.", "run_times": ["r²SCAN and HSE06 on the channel's crystal (8 atoms): 8 s on 16 vCPUs (Intel Xeon).", "melt, quench and vibrations of the glass with PET-MAD, 6 runs (104 atoms): 1,196 to 1,385 s each on 4 vCPUs (Intel Xeon).", "r²SCAN relaxation of the glass in the DFT code, 6 runs (104 atoms): 151 to 1,055 s each on 16 vCPUs (AMD EPYC, Intel Xeon).", "levels of the glass in the DFT code, once with HSE06 and twice with dielectric-dependent PBE0, 6 runs (104 atoms): 420 to 605 s each on 16 vCPUs (AMD EPYC, Intel Xeon).", "melt and quench of the insulator on the channel with PET-MAD, 10 runs (284 atoms): 857 to 1,917 s each on 16 vCPUs (AMD EPYC, Intel Xeon).", "r²SCAN relaxation of the stack in the DFT code, 10 runs (380 atoms): 222 to 725 s each on 16 vCPUs (AMD EPYC, Intel Xeon)."]}